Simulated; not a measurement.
{"step": "W((CH3)3CN)* → W* + (CH3)3CN*", "face": "W(110)", "about": "Part of a network of reactions for the thermal atomic layer deposition of W on itself. The slab was cut from the crystal at rev-vdW-DF2's lattice (a = 3.172 Å), and is 6.7 Å thick, with its lowest 50% of atoms held. In rev-vdW-DF2's tests of this slab with Cl, CO and an adatom, a finer k-mesh than the energies' moved an energy of adsorption by up to 0.04 eV (2.1%), a wider cell (where the site was the same) by 0.010 eV (0.5%), and more held layers by 0.02 eV (0.8%), where the percentages are of those energies' mean size.", "method": "Plane-wave PAW DFT in our DFT code. rev-vdW-DF2 made the structures and vibrations, from starts that learned potentials proposed, and r²SCAN+rVV10, optB88-vdW and RPBE are single points on those structures. optB88-vdW is close kin to rev-vdW-DF2, so their agreement shows little, and RPBE has no dispersion, so it binds large fragments too weakly. A star marks what is adsorbed. Each fragment is alone in its cell on a clean face, where a film that grows is crowded and rough. Energies are electronic, with no zero-point energy unless they say so. The slab is W64, with its lowest 32 atoms held, in a cell of 1.14 nm² by 25 Å, with a dipole correction. Its k-mesh is 3×3 for structures and 3×3 for energies, which are extrapolated from a Gaussian smearing of 0.2 eV. Each energy had a search for lower electronic states. rev-vdW-DF2's also tested for a magnet, and the other methods have spin only where it found one. Wavenumbers are with the slab held still, so by the reduced mass the stretch of a bond to one of its atoms is too low, by up to about half where that atom is much the lighter. Reactants and products are each at their lowest found, and apart, from runs that aren't among those timed here. Atoms count as bonded within 1.22 times the sum of their covalent radii plus 0.1 Å, and hollows of different stacking aren't told apart.", "search": "The learned potential PET-MAD began 18 scans and 40 guesses with the bonds half made, and refined the lowest, which it also tried at 24 other places. Another learned potential climbed from 32 copies of the lowest tops. A second search began from a low pose of W((CH3)3CN)* that DFT had relaxed, and DFT also tried pulling that apart. DFT tried 3 of the lowest paths, and a lower one may exist. Moves between sites and conformers are taken to be faster than the step. One calculator jumped between all these structures, which is the likely cause of any warning on its trajectory's energy.", "known_errors": ["Against 15 barriers of small molecules on Ru, Rh, Ir and NiAl, derived from measurements (three are those of functionals that match molecular beams, one of them RPBE), the mean absolute error was 0.41 eV (46% of the mean size) in rev-vdW-DF2, 0.50 (55%) in r²SCAN+rVV10, 0.35 (39%) in optB88-vdW and 0.16 (18%) in RPBE. On average rev-vdW-DF2 put the 7 from the gas 0.56 eV (77%) too low, the 5 splittings on the surface 0.29 eV (31%) too low and the 3 recombinations 0.28 eV (22%) too high. In rev-vdW-DF2, 29 differences between them of over 0.2 eV (0.87 on average) were 58% off, and 86% had the right sign. So rev-vdW-DF2 missed our pass mark (0.2 eV and 25%, with differences under 50% off and 85% right in sign). RPBE met it. Trends between faces are barely tested. No measured case had a halogen, a precursor or a large ligand, or was on Mo or a silicide.", "In all 26 whole reactions that were checked against tabulated enthalpies (of metal halides, carbonyls and RuO₄), all four methods put the way from the gaseous precursor to the film too far uphill, by a mean 1.6 to 1.9 eV a molecule (47% to 57% of the mean size). Their spread doesn't show this error, and how it's shared among the steps is unknown.", "A random 162 steps were searched again on PET-MAD alone, about three times as hard and from another seed. In rev-vdW-DF2 its top was over 0.1 eV lower (about 14% of a typical barrier) in 24, and that much higher in 11. Only 10 of the lower ones were converged saddles that lead to the products, and those were at most 0.5 eV lower.", "As a test of the program alone, VASP made r²SCAN+rVV10 single points on the same structures for 1099 steps of smaller fragments without spin. Its barriers differed from our DFT code's by a mean 0.004 eV (0.6% of their mean size), and by at most 0.03."], "outcome": "The top is a saddle that was converged on DFT's forces, with a negative curvature along its mode. DFT relaxations from its two sides gave the structures before and after it. Those could stop at 0.05 eV/Å, so either may be a shelf and no true minimum. The W–C distance is already 2.83 Å in the minimum before this saddle, as such a bond is stretched in the reactant too.", "top_above_the_reactants_eV": {"rev-vdW-DF2": 0.78, "r²SCAN+rVV10": 0.87, "optB88-vdW": 0.73, "RPBE": 0.71, "range": "0.16 eV, 21% of their mean size (0.14 eV without RPBE)"}, "reaction_energy_eV": {"rev-vdW-DF2": -0.18, "r²SCAN+rVV10": -0.18, "optB88-vdW": -0.19, "RPBE": -0.3, "range": "0.12 eV, 56% of their mean size (0.01 eV without RPBE)", "signs": "agree"}, "rates": {"about": "By transition-state theory, at kT/h over the highest in free energy of the top and the two sides, with no tunnelling, diffusion or count of equivalent paths. Where two fragments meet, a constant is per site, and is to be multiplied by both coverages. The adsorbate's atoms vibrate harmonically on a rigid slab, with imaginary modes and those under 50 cm⁻¹ raised to that, which understates the entropy of what is loosely bound.", "°C": [200, 300, 400], "forward": {"rev-vdW-DF2_zero_point_change_to_the_top_eV": 0.0, "rev-vdW-DF2_prefactor_over_the_top_at_300_°C_per_s": "4.0e+12", "log10_rate_constant_per_s": {"rev-vdW-DF2": [4.3, 5.8, 6.8], "r²SCAN+rVV10": [3.3, 4.9, 6.1], "optB88-vdW": [4.9, 6.2, 7.2], "RPBE": [5.0, 6.4, 7.3], "range": [1.7, 1.5, 1.2], "range_without_RPBE": [1.6, 1.3, 1.1]}}, "backward": {"rev-vdW-DF2_zero_point_change_to_the_top_eV": -0.01, "rev-vdW-DF2_prefactor_over_the_top_at_300_°C_per_s": "1.2e+12", "log10_rate_constant_per_s": {"rev-vdW-DF2": [2.0, 3.7, 5.0], "r²SCAN+rVV10": [0.9, 2.9, 4.2], "optB88-vdW": [2.4, 4.1, 5.3], "RPBE": [1.3, 3.2, 4.5], "range": [1.5, 1.2, 1.1], "range_without_RPBE": [1.5, 1.2, 1.1]}}}, "in_rev-vdW-DF2": {"apart": {"W((CH3)3CN)*": "W to 4 W; N to 3 W", "W*": "W to 4 W", "(CH3)3CN*": "N to 3 W"}, "along_the_path": {"before": {"eV_against_the_top_on_the_structures_mesh": -0.78, "parting_W1–C11_Å": 2.83, "bonded": "W to 4 W; N to 3 W"}, "top": {"eV_against_the_top_on_the_structures_mesh": 0.0, "parting_W1–C11_Å": 3.68, "bonded": "W to 4 W; N to 3 W"}, "after": {"eV_against_the_top_on_the_structures_mesh": -0.92, "parting_W1–C11_Å": 4.75, "bonded": "W to 4 W; N to 3 W"}}, "at_the_top": {"bonds_to_the_slab_Å": {"W1–W(s)": [2.4, 2.4, 3.09, 3.15], "N15–W(s)": [2.12, 2.12, 2.15]}, "own_bonds_Å": {"C2–C6": 1.53, "C6–C7": 1.53, "C6–C11": 1.53, "C6–N15": 1.51}, "bader_charge_e": -1.13, "bader_charges_e": {"W1": -0.15, "C2": 0.01, "C6": 0.33, "C7": 0.01, "C11": 0.0, "N15": -1.27}, "work_function_eV": {"clean": 5.02, "with_it": 4.13}, "d_band_centre_of_the_bonded_atoms_when_clean_eV": 0.0, "largest_move_of_a_slab_atom_Å": 0.15, "wavenumbers_cm-1": "60i 39 77 84 114 189 210 216 224 242 294 300 360 367 488 500 505 765 880 895 902 933 1007 1014 1142 1199 1204 1326 1341 1366 1403 1411 1415 1432 1436 1444 2864 2913 2916 2947 2982 2985 2998 2998 3006", "structure_Å": "W1 0.00 0.00 1.89; C2 -3.28 3.92 3.41; H3 -4.01 4.66 3.05; H4 -3.60 2.93 3.06; H5 -3.29 3.93 4.51; C6 -1.87 4.26 2.89; C7 -1.46 5.65 3.38; H8 -0.45 5.91 3.04; H9 -1.47 5.68 4.48; H10 -2.16 6.42 3.01; C11 -0.87 3.23 3.42; H12 -1.19 2.21 3.14; H13 0.14 3.41 3.00; H14 -0.81 3.28 4.52; N15 -1.89 4.26 1.38; W(s) -0.43 -2.54 0.08; W(s) -1.47 -0.02 -0.02; W(s) 0.51 2.46 0.09; W(s) 1.47 -0.01 -0.02; W(s) -2.31 2.58 0.10; W(s) -3.24 5.22 0.07; W(s) -0.46 5.13 0.08"}}, "doubts": ["Some of these results are doubtful; see the notes after them."], "notes_on_the_results": {"doubts": ["W((CH3)3CN)* has a ligand that touches its W only by another atom than the usual N, which is 3.53 Å away.", "W((CH3)3CN)* is 0.68 eV higher in rev-vdW-DF2 in the lowest pose found with no bond past the usual limit."]}, "run_times": ["a search for a fragment's poses with the learned potential PET-MAD (79 atoms): 676 s on 16 vCPUs (Intel Xeon).", "a search for a step's saddles with the learned potential PET-MAD, 2 runs (79 atoms): 663 to 908 s each on 16 vCPUs (AMD EPYC, Intel Xeon).", "rev-vdW-DF2 search for a saddle and its ends in our DFT code, with the learned potential PET-MAD choosing the steps, 6 runs (79 atoms): 491 to 5,224 s each on 16 vCPUs (AMD EPYC, Intel Xeon).", "rev-vdW-DF2 relaxation of a slab in our DFT code (64 atoms): 78 s on 16 vCPUs (Intel Xeon).", "rev-vdW-DF2 single point on a slab in our DFT code, with a search for lower electronic states, 3 runs (64 to 79 atoms): 122 to 1,051 s each on 16 vCPUs (AMD EPYC, Intel Xeon).", "r²SCAN+rVV10 single point on a slab in our DFT code, with a search for lower electronic states, 2 runs (64 to 79 atoms): 151 to 184 s each on 16 vCPUs (AMD EPYC).", "optB88-vdW single point on a slab in our DFT code, with a search for lower electronic states, 2 runs (64 to 79 atoms): 45 to 92 s each on 16 vCPUs (AMD EPYC).", "RPBE single point on a slab in our DFT code, with a search for lower electronic states, 2 runs (64 to 79 atoms): 29 to 42 s each on 16 vCPUs (AMD EPYC).", "searches for saddles and their ends with a learned potential, and not DFT (79 atoms): 27 s on one shared H100.", "rev-vdW-DF2 force constants of an adsorbate by finite differences in our DFT code, 3 runs (79 atoms): 758 to 961 s each on 16 vCPUs (AMD EPYC)."]}